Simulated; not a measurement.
{"material": "amorphous SiO₂/largely crystalline HfO₂ with an oxide layer of 75% W and 25% Ce", "family": "dipole layers between amorphous silica and largely crystalline hafnia", "design": {"dopant": "W", "codopant": "Ce", "share": 25}, "added_cations_1e14_per_cm2": {"Ce": 1.81, "W": 5.44}, "method": "Learned potentials made this structure. NEP89 quenched the two films, and PET-MAD relaxed them, and then, with every mass set to 25 u, melted the middle of the stack at 5000 K, held it at 3200 K for 4.5 ps, cooled it to 1400 K in 9 ps and then to 100 K, and relaxed it. r²SCAN at 500 eV (PAW, Γ point, dipole correction) then relaxed it for up to 12 steps, towards 0.12 eV/Å. Atoms tagged 0 stayed where the potentials put them, and those tagged 2 moved as one body. The undoped stacks' and crystalline oxides' values were calculated beforehand in the DFT code, with the same PAW files. A threshold shift is the vacuum step of a blank, which is the same stack with a layer of HfO₂, less this stack's.", "check_against_measurements": "This method missed its check: for six elements, differences between mean shifts were 0.32 V off, where 0.25 was allowed and predicting no change gives 0.44. That supports a large change's direction, and not its size. The other quantities are unchecked. No measured shift was compared for Ce. No measured shift was compared for W.", "limits": "There is no silicon channel, gate metal or fixed charge, and the layer was put at the interface by hand. The potentials have no explicit long-range electrostatics. PET-MAD's energies favour large dipoles more than r²SCAN's do, so it probably exaggerates differences between layers. The slab's free faces can set its gap. The melt's height is fixed by an assumed volume for each oxide, which the added thickness mostly repeats.", "note": "This is one small glass. Its step scatters from glass to glass by 0.6 to 1.2 V, depending on the layer, so only the mean of many is a prediction. A state's shares are as the DFT code divides it among the atoms, and another division would give other shares.", "zero_of_the_shifts": "The blank only adds HfO₂ to HfO₂, which should shift nothing, yet its vacuum step lies 0.26 ± 0.05 V from that of the stack with no layer, for an unknown cause. So the zero of these shifts is unsure by about that much, and those from the blank were mostly more negative than the measured ones.", "threshold_shift_of_all_cells_V": {"mean": -0.38, "standard_error": 0.066, "cells": 123, "mean_from_the_stack_with_no_layer": -0.108}, "r2SCAN": {"vacuum_step_hafnia_less_silica_eV": -1.536, "slab_gap_eV": 0.731, "highest_filled_state_shares": {"Si": 0.0, "O": 0.96, "Hf": 0.04, "W": 0.0, "Ce": 0.0}, "lowest_empty_state_shares": {"Si": 0.0, "O": 0.04, "Hf": 0.0, "W": 0.0, "Ce": 0.96}, "threshold_shift_V": 0.143, "largest_force_left_eV_per_angstrom": 0.448, "dopants": {"Ce": {"effective_coordination_number": 5.65, "oxygen_bond_angstrom": 2.303, "share_of_its_oxygens_on_Si": 0.29, "share_of_its_oxygens_on_Hf": 0.29}, "W": {"effective_coordination_number": 4.51, "oxygen_bond_angstrom": 1.838, "share_of_its_oxygens_on_Si": 0.11, "share_of_its_oxygens_on_Hf": 0.56}}, "Si_O_Si_bridges": 46, "oxygens_on_one_Si": 5, "O_O_bonds": 0}, "structure_from_the_learned_potentials": {"cell_angstrom": [10.5, 10.5, 30.0], "elements": "Si O O O O O O O O O Si Si O Si O O O O O Si O O Si Si Si O O Si O O O O O Si Si Si Si O O O Si O Si O O Si O Si O O O O O O O Si Si O O Si O Si Si O O Si O O O O O Si Hf Hf O Hf Hf O O O Hf O Hf O O O O O O O O O O O Hf Hf O O O O O O O O O O O Hf O O O Hf O Hf Hf O Hf O O Hf O Hf Hf O O Hf O O Hf O O Hf Hf O Hf O O O Hf O Hf O O Hf O O O O O O W W W O O O O O O O O O O O O O W O W Ce Ce O W O", "tags": "010010000000111110100001100110100011110101010110101010110010011000011110111212122212222222211122112221121221121212111212122211122111212111121221111111111111111111111111111111", "positions_angstrom": [[1.001, 0.464, 6.038], [0.853, 9.283, 9.79], [0.733, 9.462, 5.411], [10.414, 1.648, 5.696], [2.695, 8.609, 11.631], [9.079, 9.995, 8.375], [3.467, 5.588, 7.25], [7.79, 6.24, 5.05], [2.524, 7.428, 5.425], [0.857, 7.606, 7.363], [3.625, 1.691, 6.502], [9.263, 5.832, 5.633], [6.282, 1.742, 12.509], [4.055, 9.626, 11.59], [7.497, 3.958, 12.007], [8.937, 1.635, 12.166], [7.302, 6.587, 11.398], [1.061, 4.887, 7.6], [0.354, 10.195, 12.193], [0.24, 6.236, 7.993], [2.949, 3.075, 6.988], [9.174, 3.035, 7.729], [0.988, 7.881, 5.76], [8.081, 5.183, 11.126], [4.135, 3.47, 10.27], [4.939, 6.402, 5.102], [7.831, 2.153, 5.672], [10.412, 1.173, 11.681], [0.06, 6.43, 9.538], [4.55, 7.909, 7.182], [4.872, 2.155, 9.695], [6.599, 3.22, 7.729], [0.977, 0.293, 7.644], [2.572, 4.368, 7.862], [7.564, 2.377, 11.654], [0.075, 10.434, 8.947], [0.323, 6.239, 11.115], [7.388, 8.997, 10.241], [10.41, 6.859, 5.04], [5.136, 8.164, 11.687], [3.802, 6.824, 6.217], [7.679, 2.33, 9.998], [9.294, 2.764, 6.106], [8.036, 4.793, 9.521], [5.089, 1.95, 5.834], [6.422, 7.78, 10.746], [2.905, 3.982, 9.348], [7.906, 3.385, 8.707], [3.329, 3.169, 11.635], [3.947, 0.714, 7.735], [3.033, 0.513, 11.676], [9.305, 6.053, 7.257], [10.45, 1.162, 10.034], [6.349, 5.993, 7.212], [1.83, 5.714, 11.304], [2.658, 1.909, 12.346], [7.565, 9.588, 8.706], [6.233, 4.165, 5.275], [0.214, 7.693, 11.792], [6.339, 5.727, 5.605], [6.504, 0.295, 8.48], [4.985, 0.674, 8.997], [1.073, 8.987, 11.386], [2.498, 0.951, 5.59], [7.126, 8.416, 7.687], [6.422, 2.822, 6.143], [9.533, 4.225, 5.38], [9.622, 5.305, 11.625], [5.643, 7.154, 9.468], [3.561, 1.987, 13.757], [4.635, 10.031, 10.092], [5.906, 7.376, 7.917], [1.872, 4.564, 20.63], [6.624, 0.415, 20.099], [2.328, 4.082, 16.172], [8.898, 6.957, 24.531], [5.34, 3.194, 20.808], [1.894, 8.212, 22.947], [3.261, 6.593, 16.157], [1.897, 0.237, 23.142], [3.646, 9.624, 23.431], [5.396, 8.212, 22.949], [10.457, 6.369, 18.699], [0.15, 5.808, 24.955], [3.646, 3.001, 24.902], [8.897, 5.485, 23.145], [0.147, 8.247, 24.904], [5.395, 2.961, 22.945], [7.142, 3.0, 24.901], [7.146, 8.25, 24.906], [3.648, 0.561, 24.955], [3.788, 2.098, 17.526], [4.789, 3.736, 15.626], [8.901, 6.561, 20.19], [3.647, 4.372, 23.43], [0.147, 9.622, 23.433], [0.166, 9.538, 16.304], [3.778, 4.42, 21.343], [0.147, 2.999, 24.9], [7.146, 0.56, 24.96], [1.897, 2.962, 22.946], [5.967, 0.585, 18.056], [4.696, 1.282, 20.466], [3.647, 5.81, 24.958], [3.268, 7.81, 19.15], [8.896, 8.212, 22.949], [5.398, 0.236, 23.141], [8.942, 8.483, 20.752], [6.47, 1.689, 15.176], [5.396, 5.486, 23.142], [0.488, 1.36, 20.5], [7.146, 9.622, 23.435], [2.77, 9.136, 16.646], [1.898, 6.957, 24.529], [4.39, 6.657, 18.024], [8.856, 3.535, 19.374], [5.822, 2.606, 17.004], [8.896, 0.236, 23.146], [6.921, 4.488, 21.282], [5.397, 1.707, 24.529], [7.152, 1.953, 21.111], [8.896, 1.708, 24.53], [5.396, 6.957, 24.531], [7.145, 5.811, 24.955], [3.237, 9.706, 21.315], [9.246, 2.399, 20.861], [6.082, 6.283, 18.933], [0.147, 0.56, 24.956], [1.898, 1.709, 24.529], [0.135, 4.014, 21.361], [1.27, 6.485, 20.407], [2.454, 1.038, 20.738], [7.145, 4.373, 23.43], [0.169, 9.311, 21.355], [0.148, 4.373, 23.43], [4.45, 0.367, 15.594], [7.219, 9.456, 21.316], [4.887, 10.089, 13.058], [7.542, 5.059, 19.497], [1.899, 5.487, 23.139], [1.927, 8.413, 20.486], [3.643, 8.251, 24.901], [8.896, 2.962, 22.947], [3.939, 10.44, 17.54], [4.969, 4.771, 10.699], [8.705, 0.603, 19.629], [7.679, 7.822, 16.358], [2.296, 10.471, 19.02], [8.151, 5.695, 14.689], [7.662, 8.829, 18.973], [3.93, 5.268, 15.079], [7.5, 5.726, 16.25], [1.346, 8.236, 15.986], [2.59, 2.818, 19.768], [7.295, 3.947, 16.634], [2.741, 5.018, 13.79], [8.217, 10.493, 16.839], [5.697, 6.074, 16.291], [5.266, 8.785, 17.403], [3.512, 4.863, 18.388], [0.063, 8.438, 19.082], [0.65, 6.79, 16.864], [8.712, 5.84, 17.724], [0.991, 4.57, 18.689], [6.05, 3.425, 18.907], [1.481, 8.019, 14.295], [2.304, 3.393, 17.773], [1.057, 2.135, 12.364], [5.158, 1.114, 14.037], [10.416, 0.279, 18.284], [3.758, 6.058, 11.972], [1.014, 2.094, 17.567], [7.132, 9.199, 17.33], [4.987, 6.034, 13.819]]}, "structure_after_r2SCAN": {"cell_angstrom": [10.5, 10.5, 30.0], "elements": "Si O O O O O O O O O Si Si O Si O O O O O Si O O Si Si Si O O Si O O O O O Si Si Si Si O O O Si O Si O O Si O Si O O O O O O O Si Si O O Si O Si Si O O Si O O O O O Si Hf Hf O Hf Hf O O O Hf O Hf O O O O O O O O O O O Hf Hf O O O O O O O O O O O Hf O O O Hf O Hf Hf O Hf O O Hf O Hf Hf O O Hf O O Hf O O Hf Hf O Hf O O O Hf O Hf O O Hf O O O O O O W W W O O O O O O O O O O O O O W O W Ce Ce O W O", "tags": "010010000000111110100001100110100011110101010110101010110010011000011110111212122212222222211122112221121221121212111212122211122111212111121221111111111111111111111111111111", "positions_angstrom": [[1.001, 0.464, 6.038], [0.822, 9.221, 9.748], [0.733, 9.462, 5.411], [10.414, 1.648, 5.696], [2.723, 8.523, 11.495], [9.079, 9.995, 8.375], [3.467, 5.588, 7.25], [7.79, 6.24, 5.05], [2.524, 7.428, 5.425], [0.857, 7.606, 7.363], [3.625, 1.691, 6.502], [9.263, 5.832, 5.633], [6.43, 1.724, 12.522], [4.071, 9.577, 11.51], [7.521, 3.948, 11.989], [9.037, 1.645, 12.162], [7.356, 6.594, 11.39], [1.061, 4.887, 7.6], [0.362, 10.105, 12.167], [0.24, 6.236, 7.993], [2.949, 3.075, 6.988], [9.174, 3.035, 7.729], [0.988, 7.881, 5.76], [8.093, 5.177, 11.105], [4.101, 3.462, 10.294], [4.939, 6.402, 5.102], [7.831, 2.153, 5.672], [10.501, 1.124, 11.7], [0.161, 6.405, 9.556], [4.55, 7.909, 7.182], [4.9, 2.182, 9.683], [6.599, 3.22, 7.729], [0.977, 0.293, 7.644], [2.572, 4.368, 7.862], [7.678, 2.375, 11.633], [0.079, 10.419, 8.94], [0.37, 6.165, 11.133], [7.392, 8.993, 10.24], [10.41, 6.859, 5.04], [5.153, 8.129, 11.672], [3.802, 6.824, 6.217], [7.743, 2.316, 9.988], [9.294, 2.764, 6.106], [8.02, 4.799, 9.507], [5.089, 1.95, 5.834], [6.447, 7.756, 10.731], [2.887, 3.974, 9.354], [7.906, 3.385, 8.707], [3.347, 2.992, 11.618], [3.947, 0.714, 7.735], [2.996, 0.374, 11.664], [9.305, 6.053, 7.257], [10.532, 1.133, 10.052], [6.349, 5.993, 7.212], [1.828, 5.558, 11.441], [2.743, 1.763, 12.412], [7.565, 9.588, 8.706], [6.233, 4.165, 5.275], [0.306, 7.619, 11.827], [6.339, 5.727, 5.605], [6.504, 0.295, 8.48], [4.993, 0.698, 8.984], [1.097, 8.928, 11.323], [2.498, 0.951, 5.59], [7.126, 8.416, 7.687], [6.422, 2.822, 6.143], [9.533, 4.225, 5.38], [9.634, 5.262, 11.592], [5.666, 7.128, 9.465], [3.708, 1.745, 13.758], [4.648, 10.015, 10.039], [5.906, 7.376, 7.917], [2.939, 4.076, 20.436], [7.689, -0.149, 19.823], [3.3, 3.423, 15.981], [9.991, 6.366, 24.274], [6.411, 2.609, 20.573], [2.988, 7.62, 22.69], [4.191, 5.933, 15.964], [2.991, -0.355, 22.884], [4.74, 9.032, 23.173], [6.49, 7.62, 22.692], [11.44, 5.793, 18.441], [1.243, 5.216, 24.698], [4.74, 2.409, 24.645], [9.99, 4.893, 22.888], [1.24, 7.656, 24.646], [6.489, 2.369, 22.688], [8.236, 2.408, 24.644], [8.24, 7.658, 24.649], [4.742, -0.031, 24.698], [4.866, 1.596, 17.42], [5.648, 2.952, 15.041], [9.896, 5.986, 19.891], [4.74, 3.781, 23.173], [1.24, 9.031, 23.176], [1.298, 8.969, 15.943], [4.87, 3.866, 21.09], [1.241, 2.408, 24.643], [8.239, -0.031, 24.703], [2.991, 2.371, 22.688], [6.981, 0.008, 17.758], [5.776, 0.699, 20.207], [4.741, 5.218, 24.701], [4.425, 7.064, 19.076], [9.989, 7.62, 22.692], [6.492, -0.356, 22.884], [10.007, 7.873, 20.504], [6.978, 0.86, 15.069], [6.489, 4.895, 22.885], [1.512, 0.756, 20.3], [8.24, 9.031, 23.178], [3.746, 8.318, 16.713], [2.992, 6.365, 24.272], [5.428, 6.1, 17.689], [9.998, 3.02, 19.098], [6.799, 2.065, 16.713], [9.989, -0.356, 22.889], [7.992, 3.927, 20.988], [6.491, 1.116, 24.272], [8.254, 1.366, 20.85], [9.99, 1.116, 24.273], [6.49, 6.366, 24.274], [8.239, 5.219, 24.698], [4.312, 9.144, 21.074], [10.321, 1.862, 20.598], [7.241, 5.672, 18.318], [1.241, -0.032, 24.699], [2.991, 1.118, 24.272], [1.221, 3.437, 21.11], [2.228, 5.957, 20.185], [3.476, 0.486, 20.556], [8.239, 3.782, 23.173], [1.235, 8.713, 21.087], [1.241, 3.781, 23.173], [4.677, -0.002, 15.459], [8.34, 8.924, 21.055], [4.996, 10.118, 12.885], [8.57, 4.398, 19.146], [2.993, 4.896, 22.882], [3.017, 7.85, 20.238], [4.736, 7.659, 24.644], [9.989, 2.37, 22.69], [4.886, 9.898, 17.294], [4.86, 4.803, 10.78], [9.764, 0.135, 19.252], [8.592, 7.249, 16.132], [3.31, 9.861, 18.834], [9.114, 5.161, 14.49], [8.638, 8.345, 18.702], [4.759, 4.656, 14.766], [8.418, 5.191, 16.025], [2.431, 7.611, 15.727], [3.596, 2.268, 19.616], [8.243, 3.37, 16.371], [3.312, 4.568, 13.76], [9.263, 9.921, 16.541], [6.586, 5.37, 15.857], [6.222, 8.271, 17.054], [4.668, 4.237, 18.072], [1.038, 7.873, 18.78], [1.613, 6.239, 16.573], [9.756, 5.22, 17.416], [2.114, 4.062, 18.472], [7.135, 2.817, 18.69], [2.784, 7.345, 14.02], [3.372, 2.83, 17.604], [1.138, 2.009, 12.472], [5.42, 0.99, 13.991], [11.465, -0.313, 18.022], [3.727, 6.14, 12.09], [2.089, 1.467, 17.442], [8.107, 8.701, 17.046], [5.534, 5.626, 13.498]]}, "run_times": ["melt and quench of 2 cells with the learned potential PET-MAD, 64 runs (174 atoms): 2,205 to 5,605 s each on 4 vCPUs (AMD EPYC, Intel Xeon).", "r²SCAN relaxation, 128 runs (174 atoms): 479 to 16,549 s each on 16 vCPUs (AMD EPYC, Intel Xeon).", "HSE06 single point, 4 runs (174 atoms): 662 to 1,140 s each on 16 vCPUs (AMD EPYC, Intel Xeon)."]}